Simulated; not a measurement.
{"molecule": "Rh(MeCp)(CO)", "what": "How carbonyl(methylcyclopentadienyl)rhodium ionises, takes up an electron and breaks into ions, in the gas", "formula": "C7H7ORh", "ligands": {"MeCp": "methylcyclopentadienyl", "CO": "carbonyl"}, "about": "Each species is calculated as one molecule in vacuum, in its lowest form found. Molecules are chosen to fill series, and some have never been made.", "series": ["The ions of M(MeCp)(CO), in the gas", "The ions of Rh(CO)X, in the gas", "The ions of Rh(MeCp)L (L neutral), in the gas", "The ions of Rh(MeCp)(CO)ₙ, in the gas", "Ions by the loss of MeCp from M(MeCp)(CO), in the gas", "Ions by the loss of X from Rh(CO)X, in the gas", "Ions by the loss of MeCp from Rh(MeCp)L (L neutral), in the gas", "Ions by the loss of MeCp from Rh(MeCp)(CO)ₙ, in the gas", "Ions by the loss of CO from M(MeCp)(CO), in the gas", "Ions by the loss of CO from Rh(CO)X, in the gas", "Ions by the loss of L from Rh(MeCp)L (L neutral), in the gas"], "method": {"program": "PySCF 2.15.1, with density fitting. Our own code converges most of its orbitals, by direct minimisation, moves the atoms, and does some of its sums in a faster order.", "structures": "Relaxed in ωB97X-D3(BJ) and def2-TZVP (def2-SVP on C and H past 12 atoms), with core potentials beyond Kr, and with diffuse s and p functions for an anion. Differences of its forces gave the harmonic vibrations. Hirshfeld's charges and spins rest on spherical, spin-restricted Hartree–Fock atoms in their ground configurations, with fractional fillings.", "search": "A neutral's shapes, conformers and spins were searched with the learned potential OrbMol-v2, and then with DFT. Each ion was relaxed in its likely spins, first in def2-SVP, from the neutral's structure, from forms that the potential proposed and, with up to 8 atoms, from stretched and bent ones. It's the lowest form that any start reached, even if its bonds changed. Other isomers weren't searched for, and may lie lower.", "energies": "Differences of single points on those structures, with all electrons and scalar relativity (X2C), in x2c-TZVPPall with diffuse s, p and d functions (on H, x2c-TZVPall with a diffuse s). Each electronic state is the lowest found in ωB97X-D3(BJ), and the other methods start from it. Open shells are unrestricted, and so is a singlet where that was found to lower it. The main method is ωB97M-V, whose VV10 term is added after convergence, and B2GP-PLYP is a double hybrid. Each species has the spin that is lowest in ωB97M-V, unless all three other functionals put another lower. PBE0, and r²SCAN more so, tend to spread a hole or an extra electron too widely, which makes such ions too stable. An anion counts only if it holds its electron, in ωB97M-V and at its own structure, since the energy of one that doesn't depends on the basis.", "shared_terms": "Every method's value includes the same spin–orbit shift, from two-component X2C with Boettger's screening, in a split-valence basis, with 30% exact and 70% non-collinear Slater exchange, whose spin part is scaled where a transition metal's spin would otherwise change. In tests that scaling itself lowered a state by up to 0.14 eV (2% of an ionisation energy), and which states had it isn't recorded. The shift can also miss much of a degenerate level's lowering, which matters most in small radicals of heavy metals. Adiabatic values and thresholds are for 0 K, with the same unscaled zero-point energies. Vertical ones have none. An affinity is positive where the anion lies below the neutral.", "neutrals_whose_search_was_refined_in_PBE0-D3(BJ)_in_dft": ["Rh(MeCp)(CO)", "MeCp", "Rh(MeCp)", "CO"]}, "checks_against_measurements": ["On 24 measured vertical ionisation energies of transition metals' compounds (d⁰ and d¹⁰ halides and oxides, metallocenes and two carbonyls), ωB97M-V is off by a mean of 0.22 eV (2.3%), which passes the limit of 5% that was set beforehand, as do its trends. It had no case like this one, so this counts as unchecked.", "On 23 measured adiabatic ionisation energies of transition metals' compounds (small oxides, carbonyls, Cp compounds and three monofluorides), ωB97M-V is off by a mean of 0.22 eV (2.9%), which passes the limit of 5% that was set beforehand, as do its trends. It had no case like this one, so this counts as unchecked.", "On 36 measured adiabatic electron affinities of transition metals' compounds (mostly oxides and carbonyls, with only two halides), ωB97M-V is off by a mean of 0.20 eV (9.8%), which passes the limit of 12% that was set beforehand, as do its trends. It had no case like this one, so this counts as unchecked.", "On 14 measured vertical detachment energies (two thirds of them of metal halides' closed-shell anions), ωB97M-V is off by a mean of 0.13 eV (2.7%), but that is too few to judge. It gave no value for 1 more. Its mean signed error is -2.0%, and its largest is 0.22 eV. Its differences between related molecules are 17% off, and 5 of the 5 that are clearly not zero have the right sign. The other methods' mean errors are PBE0-D3(BJ) 11.1% on 14, r²SCAN-D4 15.0% on 14, B2GP-PLYP-D3(BJ) 5.4% on 14, CCSD(T) 1.2% on 14.", "On 16 measured thresholds of dissociative ionisation (of halomethanes, three hydrides and three carbonyls), ωB97M-V is off by a mean of 0.25 eV (2.1%), which passes the limit of 3% that was set beforehand, as do its trends. It had no case like this one, so this counts as unchecked.", "Vertical affinities and the other thresholds have no check of their own."], "check_of_the_search": "120 of these molecules, of up to 25 atoms, were drawn at random and calculated again from other starts, with twice the search. Of 63 main-group ones, 59 kept their ionisation energies and adiabatic affinity within 0.05 eV (about 0.5% of an ionisation energy), and in 1 a value changed by over 0.2 eV or only one search found the ion. Of 57 with a transition metal, 54 kept their ionisation energies and adiabatic affinity within 0.05 eV (about 0.5% of an ionisation energy), and in none a value changed by over 0.2 eV or only one search found the ion.", "check_in_a_second_code": "Psi4 1.11 repeated ωB97M-V's single points for 56 small molecules drawn at random, from its own first guess and with no search for the electronic state. Of 99 adiabatic ionisation energies and affinities, 88 agree within 0.02 eV (about 0.2% of an ionisation energy, or 1% of an affinity), and 9 differ by over 0.1 eV. In 8 of those Psi4's total energies are the higher, as they would be if it stopped in a higher state. The median difference is 0.3 meV. ", "doubts": ["Some of these results are doubtful; see the notes after them."], "ionisation": {"vertical_ionisation_energy": {"eV": {"ωB97M-V": 6.83, "PBE0-D3(BJ)": 6.76, "r²SCAN-D4": 6.73, "B2GP-PLYP-D3(BJ)": 6.89}, "agreement": "They agree on its sign, and span 0.16 eV (2% of ωB97M-V's).", "of_which_eV": {"spin–orbit": 0.0}}, "adiabatic_ionisation_energy": {"eV": {"ωB97M-V": 6.59, "PBE0-D3(BJ)": 6.6, "r²SCAN-D4": 6.64, "B2GP-PLYP-D3(BJ)": 6.75}, "agreement": "They agree on its sign, and span 0.16 eV (2% of ωB97M-V's).", "of_which_eV": {"zero-point": 0.03, "spin–orbit": 0.0}}, "the_ion's_relaxation_from_the_neutral's_structure_in_ωB97M-V_eV": -0.27, "the_orbital_that_is_emptied_in_ωB97M-V": {"percent_on": {"Rh 4d": 50, "C 2p": 43, "O 2p": 4}, "rms_radius_Å": 1.8, "without_that_electron_it_is_a": "doublet"}}, "attachment": {"vertical_electron_affinity": {"eV": {"ωB97M-V": 0.99, "PBE0-D3(BJ)": 1.06, "r²SCAN-D4": 1.18, "B2GP-PLYP-D3(BJ)": 1.24}, "agreement": "They agree on its sign, and span 0.25 eV (25% of ωB97M-V's).", "of_which_eV": {"spin–orbit": -0.01}}, "adiabatic_electron_affinity": {"eV": {"ωB97M-V": 1.36, "PBE0-D3(BJ)": 1.42, "r²SCAN-D4": 1.55, "B2GP-PLYP-D3(BJ)": 1.53}, "agreement": "They agree on its sign, and span 0.19 eV (14% of ωB97M-V's).", "of_which_eV": {"zero-point": 0.05, "spin–orbit": 0.0}}, "anion's_vertical_detachment_energy": {"eV": {"ωB97M-V": 1.75, "PBE0-D3(BJ)": 1.71, "r²SCAN-D4": 1.74, "B2GP-PLYP-D3(BJ)": 2.03}, "agreement": "They agree on its sign, and span 0.32 eV (18% of ωB97M-V's)."}, "the_ion's_relaxation_from_the_neutral's_structure_in_ωB97M-V_eV": -0.31, "the_extra_electron's_orbital_in_the_relaxed_anion_in_ωB97M-V": {"percent_on": {"Rh 4d": 44, "C 2p": 29, "Rh 5s": 18}, "rms_radius_Å": 1.9, "note": "One of the two states is a broken-symmetry singlet, which can make this orbital too local.", "without_that_electron_it_is_a": "singlet"}}, "breaking": {"a_threshold_is": "The least energy that an electron has to bring, for two parts at rest in their lowest forms. An ion can appear later than that, since no barrier or rate of breaking is calculated, and attachment happens only at the molecule's resonances, which aren't calculated either. A negative threshold means that the step gives out energy. To break a bond into neutrals or an ion pair, an electron usually has to excite the molecule first, which can take several eV more than the energy given. Only the breaks that are listed were calculated, and another, such as one within a ligand or the loss of H2 or HX, may need less.", "breaks": [{"parts": [{"species": "Rh(CO)", "name": "carbonylrhodium", "spins": {"Rh(CO)": "doublet", "Rh(CO)⁺": "triplet", "Rh(CO)⁻": "singlet"}, "in_ωB97M-V_eV": {"adiabatic ionisation energy": 7.68, "adiabatic electron affinity": 0.85}}, {"species": "MeCp", "name": "methylcyclopentadienyl radical", "spins": {"MeCp": "doublet", "MeCp⁺": "triplet", "MeCp⁻": "singlet"}, "in_ωB97M-V_eV": {"adiabatic ionisation energy": 8.0, "adiabatic electron affinity": 1.6}}], "thresholds": [{"bond dissociation energy at 0 K": "Rh(MeCp)(CO) → Rh(CO) + MeCp", "eV": {"ωB97M-V": 2.83, "PBE0-D3(BJ)": 2.9, "r²SCAN-D4": 3.03, "B2GP-PLYP-D3(BJ)": 3.22}, "agreement": "They agree on its sign, and span 0.39 eV (14% of ωB97M-V's).", "of_which_eV": {"zero-point": -0.12, "spin–orbit": -0.06}}, {"dissociative ionisation": "e⁻ + Rh(MeCp)(CO) → Rh(CO)⁺ + MeCp + 2 e⁻", "eV": {"ωB97M-V": 10.51, "PBE0-D3(BJ)": 10.69, "r²SCAN-D4": 10.98, "B2GP-PLYP-D3(BJ)": 11.19}, "agreement": "They agree on its sign, and span 0.68 eV (6% of ωB97M-V's).", "of_which_eV": {"zero-point": -0.12, "spin–orbit": -0.05}, "dissociation_energy_of_Rh(MeCp)(CO)⁺_into_these_in_ωB97M-V_eV": 3.93}, {"dissociative ionisation": "e⁻ + Rh(MeCp)(CO) → Rh(CO) + MeCp⁺ + 2 e⁻", "eV": {"ωB97M-V": 10.83, "PBE0-D3(BJ)": 10.8, "r²SCAN-D4": 10.88, "B2GP-PLYP-D3(BJ)": 11.1}, "agreement": "They agree on its sign, and span 0.30 eV (3% of ωB97M-V's).", "of_which_eV": {"zero-point": -0.09, "spin–orbit": -0.06}, "dissociation_energy_of_Rh(MeCp)(CO)⁺_into_these_in_ωB97M-V_eV": 4.25}, {"dissociative attachment": "e⁻ + Rh(MeCp)(CO) → Rh(CO)⁻ + MeCp", "eV": {"ωB97M-V": 1.98, "PBE0-D3(BJ)": 1.72, "r²SCAN-D4": 1.62, "B2GP-PLYP-D3(BJ)": 1.64}, "agreement": "They agree on its sign, and span 0.36 eV (18% of ωB97M-V's).", "of_which_eV": {"zero-point": -0.12, "spin–orbit": 0.02}, "dissociation_energy_of_Rh(MeCp)(CO)⁻_into_these_in_ωB97M-V_eV": 3.34}, {"dissociative attachment": "e⁻ + Rh(MeCp)(CO) → Rh(CO) + MeCp⁻", "eV": {"ωB97M-V": 1.23, "PBE0-D3(BJ)": 1.35, "r²SCAN-D4": 1.53, "B2GP-PLYP-D3(BJ)": 1.57}, "agreement": "They agree on its sign, and span 0.34 eV (28% of ωB97M-V's).", "of_which_eV": {"zero-point": -0.14, "spin–orbit": -0.06}, "dissociation_energy_of_Rh(MeCp)(CO)⁻_into_these_in_ωB97M-V_eV": 2.59}, {"ion pair": "e⁻ + Rh(MeCp)(CO) → Rh(CO)⁺ + MeCp⁻ + e⁻", "eV": {"ωB97M-V": 8.91, "PBE0-D3(BJ)": 9.15, "r²SCAN-D4": 9.47, "B2GP-PLYP-D3(BJ)": 9.54}, "agreement": "They agree on its sign, and span 0.63 eV (7% of ωB97M-V's).", "of_which_eV": {"zero-point": -0.14, "spin–orbit": -0.05}}]}, {"parts": [{"species": "Rh(MeCp)", "name": "(methylcyclopentadienyl)rhodium", "spins": {"Rh(MeCp)": "triplet", "Rh(MeCp)⁺": "doublet", "Rh(MeCp)⁻": "quartet"}, "in_ωB97M-V_eV": {"adiabatic ionisation energy": 6.3, "adiabatic electron affinity": 0.5}}, {"species": "CO", "name": "carbon monoxide", "spins": {"CO": "singlet", "CO⁺": "doublet"}, "in_ωB97M-V_eV": {"adiabatic ionisation energy": 14.21}, "notes": ["No form of CO⁻ was found that holds its electron and lies less than 1 eV above CO, in ωB97X-D3(BJ) and without zero-point energy."]}], "thresholds": [{"bond dissociation energy at 0 K": "Rh(MeCp)(CO) → Rh(MeCp) + CO", "eV": {"ωB97M-V": 1.79, "PBE0-D3(BJ)": 2.12, "r²SCAN-D4": 2.43, "B2GP-PLYP-D3(BJ)": 2.42}, "agreement": "They agree on its sign, and span 0.64 eV (36% of ωB97M-V's).", "of_which_eV": {"zero-point": -0.09, "spin–orbit": 0.0}}, {"dissociative ionisation": "e⁻ + Rh(MeCp)(CO) → Rh(MeCp)⁺ + CO + 2 e⁻", "eV": {"ωB97M-V": 8.09, "PBE0-D3(BJ)": 8.38, "r²SCAN-D4": 8.61, "B2GP-PLYP-D3(BJ)": 8.58}, "agreement": "They agree on its sign, and span 0.52 eV (6% of ωB97M-V's).", "of_which_eV": {"zero-point": -0.08, "spin–orbit": 0.0}, "dissociation_energy_of_Rh(MeCp)(CO)⁺_into_these_in_ωB97M-V_eV": 1.51}, {"dissociative ionisation": "e⁻ + Rh(MeCp)(CO) → Rh(MeCp) + CO⁺ + 2 e⁻", "eV": {"ωB97M-V": 16.0, "PBE0-D3(BJ)": 16.09, "r²SCAN-D4": 16.26, "B2GP-PLYP-D3(BJ)": 16.44}, "agreement": "They agree on its sign, and span 0.44 eV (3% of ωB97M-V's).", "of_which_eV": {"zero-point": -0.09, "spin–orbit": 0.0}, "dissociation_energy_of_Rh(MeCp)(CO)⁺_into_these_in_ωB97M-V_eV": 9.41}, {"dissociative attachment": "e⁻ + Rh(MeCp)(CO) → Rh(MeCp)⁻ + CO", "eV": {"ωB97M-V": 1.28, "PBE0-D3(BJ)": 1.5, "r²SCAN-D4": 1.66, "B2GP-PLYP-D3(BJ)": 1.8}, "agreement": "They agree on its sign, and span 0.52 eV (41% of ωB97M-V's).", "of_which_eV": {"zero-point": -0.12, "spin–orbit": -0.01}, "dissociation_energy_of_Rh(MeCp)(CO)⁻_into_these_in_ωB97M-V_eV": 2.65}, {"ion pair": "e⁻ + Rh(MeCp)(CO) → Rh(MeCp)⁻ + CO⁺ + e⁻", "eV": {"ωB97M-V": 15.5, "PBE0-D3(BJ)": 15.47, "r²SCAN-D4": 15.49, "B2GP-PLYP-D3(BJ)": 15.83}, "agreement": "They agree on its sign, and span 0.36 eV (2% of ωB97M-V's).", "of_which_eV": {"zero-point": -0.12, "spin–orbit": -0.01}}]}], "notes": ["In ωB97M-V the lowest dissociative ionisation here is e⁻ + Rh(MeCp)(CO) → Rh(MeCp)⁺ + CO + 2 e⁻, at 8.09 eV. It's the lowest in the other methods too.", "In ωB97M-V the lowest dissociative attachment here is e⁻ + Rh(MeCp)(CO) → Rh(CO) + MeCp⁻, at 1.23 eV. It's the lowest in the other methods too."]}, "structures": [{"species": "Rh(MeCp)(CO)", "spin": "singlet", "spins_relaxed": ["singlet", "triplet"], "electronic_energies_of_other_low_spins_over_this_one_eV": {"triplet": {"ωB97M-V": 0.13, "PBE0-D3(BJ)": 0.06, "r²SCAN-D4": 0.02, "B2GP-PLYP-D3(BJ)": 0.33}}, "in_ωB97X-D3(BJ)": {"parts": [{"part": "Rh", "count": 1, "Hirshfeld_charge_e": 0.21}, {"part": "MeCp", "count": 1, "distances_Å": {"Rh–C": [2.105, 2.261, 2.261, 2.3, 2.301]}, "Hirshfeld_charge_e": -0.08}, {"part": "CO", "count": 1, "distances_Å": {"Rh–C": 1.847}, "Hirshfeld_charge_e": -0.13}], "angles_degrees": {"C–Rh–MeCp": [136]}, "zero_point_energy_eV": 3.259, "atoms_Å": "Rh 0.000 0.000 0.000; C 0.118 -1.865 1.272; C -1.069 -1.047 1.481; C -1.500 -0.465 2.796; C -1.912 -1.169 0.299; C -1.167 -1.869 -0.661; C 0.084 -2.298 -0.061; H 0.897 -2.057 2.009; H -2.043 -1.223 3.386; H -0.633 -0.132 3.384; H -2.170 0.395 2.647; H -2.911 -0.751 0.182; H -1.476 -2.082 -1.685; H 0.855 -2.880 -0.568; C 0.187 1.656 0.797; O 0.297 2.681 1.307"}}, {"species": "Rh(MeCp)(CO)⁺", "spin": "doublet", "⟨S²⟩_in_ωB97M-V": 0.76, "spins_relaxed": ["doublet", "quartet"], "starts_relaxed": {"by the learned potential": 28, "by DFT": 4}, "in_ωB97X-D3(BJ)": {"parts": [{"part": "Rh", "count": 1, "Hirshfeld_charge_e": 0.46, "Hirshfeld_spin": 0.66}, {"part": "MeCp", "count": 1, "distances_Å": {"Rh–C": [2.148, 2.153, 2.195, 2.233, 2.245]}, "Hirshfeld_charge_e": 0.42, "Hirshfeld_spin": 0.28}, {"part": "CO", "count": 1, "distances_Å": {"Rh–C": 1.964}, "Hirshfeld_charge_e": 0.11, "Hirshfeld_spin": 0.06}], "angles_degrees": {"C–Rh–MeCp": [130]}, "zero_point_energy_eV": 3.287, "atoms_Å": "Rh 0.000 0.000 0.000; C -0.113 -1.763 1.366; C -1.209 -0.869 1.548; C -1.628 -0.206 2.820; C -1.961 -0.843 0.283; C -1.318 -1.704 -0.634; C -0.126 -2.191 0.003; H 0.644 -2.006 2.113; H -2.308 -0.884 3.362; H -0.766 0.000 3.469; H -2.175 0.728 2.630; H -2.885 -0.290 0.114; H -1.617 -1.889 -1.666; H 0.616 -2.841 -0.464; C -0.326 1.896 0.397; O -0.591 2.955 0.678"}}, {"species": "Rh(MeCp)(CO)⁻", "spin": "doublet", "⟨S²⟩_in_ωB97M-V": 0.75, "spins_relaxed": ["doublet", "quartet"], "starts_relaxed": {"by the learned potential": 24, "by DFT": 4}, "in_ωB97X-D3(BJ)": {"parts": [{"part": "Rh", "count": 1, "Hirshfeld_charge_e": 0.02, "Hirshfeld_spin": 0.76}, {"part": "MeCp", "count": 1, "distances_Å": {"Rh–C": [2.323, 2.354, 2.355, 2.36, 2.361]}, "Hirshfeld_charge_e": -0.61, "Hirshfeld_spin": 0.14}, {"part": "CO", "count": 1, "distances_Å": {"Rh–C": 1.803}, "Hirshfeld_charge_e": -0.41, "Hirshfeld_spin": 0.11}], "angles_degrees": {"C–Rh–MeCp": [151]}, "zero_point_energy_eV": 3.205, "atoms_Å": "Rh 0.000 0.000 0.000; C 0.092 -1.975 1.279; C -1.146 -1.304 1.544; C -1.606 -0.794 2.883; C -1.922 -1.328 0.341; C -1.139 -1.947 -0.673; C 0.106 -2.356 -0.090; H 0.889 -2.145 2.005; H -2.125 -1.578 3.467; H -0.752 -0.438 3.480; H -2.300 0.052 2.761; H -2.927 -0.920 0.224; H -1.443 -2.107 -1.709; H 0.914 -2.878 -0.604; C 0.439 1.694 0.433; O 0.713 2.796 0.741"}}], "notes_on_the_results": {"doubts": ["ωB97M-V lies 0.33 eV outside the other functionals' range for Rh(MeCp)(CO) → Rh(MeCp) + CO, so the main value is unsure. In smaller compounds of transition metals where it did so, CCSD(T) usually lay towards the others.", "The triplet of Rh(MeCp)(CO) lies too close to its singlet to be sure of its spin.", "The methods disagree on the spin of MeCp⁺: the singlet is lower in ωB97M-V, by up to 0.04 eV. The relaxed MeCp⁺ is taken as the triplet in every method.", "In ωB97M-V, Rh(MeCp)(CO) at the anion's structure is a mixture of spins (⟨S²⟩ is 0.56, against 0.00 for a pure singlet), and no energy is corrected for that.", "The run of Rh(MeCp)(CO) at the anion's structure with spin–orbit coupling didn't converge in its own spin, so its values lack that shift."]}, "run_times": ["ωB97X-D3(BJ) relaxations of a neutral species, with its vibrations, and its single points in four functionals and with spin–orbit coupling, and its ions at that structure, its Hartree–Fock orbitals and its dipole in small fields, in PySCF, 2 runs (14 to 16 atoms): 1,792 to 2,783 s each on 8 vCPUs (AMD EPYC, Intel Xeon).", "search over the ions' shapes, conformers and spins, with the learned potential OrbMol-v2, 4 runs (3 to 16 atoms): 18 to 146 s each on 4 vCPUs (AMD EPYC).", "ωB97X-D3(BJ) relaxations of a cation, with its vibrations, and its single points in four functionals and with spin–orbit coupling, in PySCF, 2 runs (14 to 16 atoms): 524 to 1,211 s each on 8 vCPUs (Intel Xeon).", "ωB97X-D3(BJ) relaxations of an anion, with its vibrations, and its single points in four functionals and with spin–orbit coupling, in PySCF, 2 runs (14 to 16 atoms): 1,096 to 2,106 s each on 8 vCPUs (AMD EPYC, Intel Xeon).", "search over shapes, conformers and spins, with the learned potential OrbMol-v2 (3 atoms): 13 s on 4 vCPUs (AMD EPYC).", "ωB97X-D3(BJ) relaxations of a neutral species, with its vibrations, and its single points in four functionals and with spin–orbit coupling, and its ions at that structure, its Hartree–Fock orbitals and its dipole in small fields, in PySCF, 3 runs (2 to 13 atoms): 21 to 669 s each on 4 vCPUs (AMD EPYC).", "ωB97X-D3(BJ) relaxations of a cation, with its vibrations, and its single points in four functionals and with spin–orbit coupling, in PySCF, 3 runs (2 to 13 atoms): 26 to 481 s each on 4 vCPUs (AMD EPYC).", "ωB97X-D3(BJ) relaxations of an anion, with its vibrations, and its single points in four functionals and with spin–orbit coupling, in PySCF, 2 runs (3 to 13 atoms): 273 to 534 s each on 4 vCPUs (AMD EPYC).", "ωB97X-D3(BJ) relaxations of an anion, in PySCF (2 atoms): 14 s on 4 vCPUs (AMD EPYC).", "a repeat of a neutral's Hartree–Fock orbitals, in PySCF (16 atoms): 17 s on 16 vCPUs (Intel Xeon).", "a repeat of two charges' ωB97M-V single points, for the orbital between them, in PySCF (16 atoms): 356 s on 8 vCPUs (AMD EPYC)."]}